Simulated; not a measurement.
{"material": "amorphous Si₅₀B₃₅P₁₅ oxide", "nominal_atomic_percent": {"B": 12.07, "O": 65.52, "P": 5.17, "Si": 17.24}, "how_its_cells_were_made": "The learned potential PET-MAD-S 1.6 cooled 6 melts of about 100 atoms (starting temperature 4200 to 4500 K) at 120 K/ps, with its pressure corrected to DFT's, to 45% of their starting temperature, and then to 300 K in a few ps. VASP, in r²SCAN+rVV10 without spin, then relaxed each glass's atoms and volume at 0 K. Springs kept the hot anions from pairing. So fast a quench leaves more disorder than a real glass has, and the composition may really crystallise or unmix.", "caution": "Some of these results are doubtful; see the notes after them.", "cell": "Number 6 of 6. One cell's values scatter about the glass's.", "atoms_in_the_cell": {"B": 13, "O": 68, "P": 5, "Si": 18}, "structure": {"method": "A learned potential's quench, last relaxed in r²SCAN+rVV10 by our DFT code.", "cubic_cell_side_angstrom": 11.548, "positions_angstrom": {"B": [[8.01, 9.71, 0.27], [9.66, 6.32, 6.77], [8.42, 0.59, 7.61], [0.37, 7.31, 2.87], [0.94, 4.75, 4.85], [10.71, 1.28, 7.72], [8.76, 6.73, 9.25], [3.84, 8.84, 10.57], [3.66, 6.72, 9.25], [5.05, 2.7, 11.47], [9.34, 7.68, 11.44], [1.04, 11.3, 1.67], [9.48, 1.77, 1.33]], "O": [[11.39, 10.73, 1.96], [11.16, 0.01, 8.03], [8.81, 8.67, 0.67], [7.23, 3.49, 10.23], [9.42, 1.5, 7.38], [7.91, 5.72, 9.7], [8.77, 10.84, 8.02], [9.53, 3.81, 9.16], [9.14, 7.69, 10.09], [5.63, 3.59, 3.19], [10.84, 1.91, 1.19], [8.95, 5.43, 6.03], [0.3, 9.86, 4.45], [10.57, 9.19, 7.66], [5.53, 2.06, 5.24], [7.52, 9.83, 10.56], [1.36, 11.51, 0.36], [1.26, 8.45, 6.47], [1.94, 0.02, 2.68], [2.74, 5.75, 9.04], [4.72, 8.22, 6.63], [3.22, 7.76, 10.02], [7.36, 4.15, 7.82], [6.24, 2.08, 0.33], [1.61, 2.94, 0.93], [11.42, 4.27, 4.53], [4.46, 3.55, 0.79], [5.52, 9.2, 4.3], [8.68, 2.48, 0.45], [3.07, 9.69, 11.3], [2.38, 2.63, 8.87], [9.19, 6.75, 7.98], [4.44, 11.43, 3.52], [1.25, 7.49, 3.91], [5.16, 9.02, 10.45], [10.33, 10.21, 10.0], [2.1, 5.25, 5.21], [5.77, 10.76, 8.63], [6.75, 8.37, 8.41], [0.92, 6.14, 11.0], [6.95, 4.16, 5.19], [4.14, 6.88, 4.46], [3.87, 0.4, 0.96], [6.56, 6.36, 6.66], [0.51, 7.21, 8.67], [4.88, 6.59, 8.68], [9.34, 10.19, 3.41], [0.55, 4.57, 8.89], [4.61, 2.52, 10.22], [2.98, 9.22, 4.81], [3.4, 4.86, 2.9], [7.83, 1.0, 10.12], [4.51, 1.31, 7.87], [7.04, 11.31, 3.76], [3.14, 0.37, 9.94], [10.03, 6.65, 0.45], [4.5, 4.39, 5.25], [10.94, 8.23, 2.63], [0.05, 2.29, 7.78], [5.43, 11.09, 6.0], [3.45, 2.2, 2.88], [8.96, 1.02, 2.32], [0.54, 6.23, 2.05], [10.8, 6.89, 6.33], [11.01, 4.27, 0.55], [7.68, 10.62, 1.25], [7.17, 0.96, 7.33], [0.17, 2.48, 10.45]], "P": [[0.24, 2.91, 0.41], [7.54, 2.11, 11.0], [8.14, 4.25, 9.18], [10.21, 10.41, 8.57], [5.65, 3.42, 4.75]], "Si": [[3.44, 0.62, 2.53], [1.18, 5.95, 9.42], [2.88, 11.29, 11.39], [10.86, 9.77, 3.13], [5.64, 10.84, 4.41], [4.17, 3.53, 2.37], [5.7, 0.28, 7.42], [8.24, 11.15, 2.69], [4.35, 8.38, 5.05], [7.45, 5.04, 6.45], [5.74, 7.4, 7.59], [3.52, 5.41, 4.42], [1.43, 8.79, 4.9], [11.41, 5.85, 0.63], [6.36, 9.54, 9.5], [0.81, 3.0, 9.0], [3.66, 1.71, 9.19], [0.01, 7.94, 7.34]]}}, "density": {"method": "The volume that VASP's r²SCAN+rVV10 gave after the learned potential's quench.", "known_error": "It was 4% from the measured density (root mean square) in 45 oxide glasses and dense films.", "g_per_cm3": 2.04}, "thermal_conductivity": {"method": "Calculated by the harmonic theory of Allen and Feldman, in r²SCAN+rVV10 without spin, by our plane-wave PAW DFT code. That relaxed the cell's atoms again at its volume, to 0.003 eV/Å, and found its force constants by perturbation theory, at 500 eV and Γ. They were interpolated to 4×4×4 wavevectors, with the long-ranged forces of the Born charges. A mode's diffusivity sums its couplings to the others by the heat flux, and we gave that sum's delta function a Gaussian's standard deviation of 1.6 meV, which is four spacings of the lower half of the modes. The modes have Bose–Einstein statistics, and the structure is frozen at every temperature. Anharmonicity, the long free paths of sound waves, any electrons' heat and a film's interfaces are left out.", "known_error": "It usually reads low, and it failed its check on films. For about 55 bulk oxide glasses at room temperature, it gave a median 0.8 of the measured value, and 0.65 to 1.1 for eight in ten. About a quarter of those were measured as diffusivities, which we multiplied by our own heat capacities. For 19 oxide and nitride films the median was 0.8 too, but that range was 0.5 to 1.6, and it predicted the changes between one laboratory's films no better than assuming none. In–Zn and In–Ga–Zn oxides read 0.45 to 0.75, and no oxide of Hf or Zr could be checked. Other temperatures are nearly unchecked, and the cold values can be much lower still, as Si₃N₄'s was at 100 K.", "at_300_k_w_per_m_k": 0.664, "along_x_y_and_z_at_300_k_w_per_m_k": [0.713, 0.677, 0.602], "by_temperature_w_per_m_k": {"100 K": 0.331, "150 K": 0.455, "200 K": 0.545, "250 K": 0.612, "300 K": 0.664, "400 K": 0.738, "500 K": 0.787, "600 K": 0.82}}, "dielectric_response": {"method": "Perturbation theory in r²SCAN+rVV10 by our DFT code, on a shifted 2×2×2 mesh, with the ions' part from the harmonic modes at Γ. One soft mode can dominate that part in a cell.", "known_error": "These weren't themselves checked against measurements. In 356 oxide cells both constants were a median 2% above those of a method in VASP, whose static constant erred by about 25% against measured oxides. That one was 1.6 to 1.8 times too high for five of nine films with much La or Zr, and only 0.4 to 0.6 of the four highest measured constants, those of Nb₂O₅, SrTa₂O₆, LaLuO₃ and a bismuth borate.", "electronic_dielectric_constant": 2.1, "static_dielectric_constant": 3.71, "mean_born_charges_e": {"B": 2.16, "O": -1.53, "P": 3.33, "Si": 3.29}}, "notes_on_the_results": {"caution": ["In this cell, as last relaxed in r²SCAN+rVV10 by our DFT code, boron has only two neighbours within 2 Å at 1 of 13 sites. The learned potential's fast quench often leaves such atoms, which a real glass needn't have. In r²SCAN+rVV10, cells with them typically have a harmonic mode at 1,800 to 2,100 cm⁻¹, which cells without them lack."]}, "run_times": ["r²SCAN+rVV10 relaxation, perturbation theory with a field and Allen–Feldman sums in our DFT code (104 atoms): 414 s on 16 vCPUs (AMD EPYC)."]}